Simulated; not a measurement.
{"formula": "TiCoGe", "space_group": "P-62m", "property": "magnetocrystalline anisotropy and orbital moments", "method": {"name": "r²SCAN with spin–orbit coupling, in the projected form, by second variation, summed by tetrahedra, without the spins' canting", "program": "dft", "known_error": "On 20 ferromagnetic metals in our tests, given their measured structures and orders, it had the measured easy direction for 16 and the anisotropy constant within a factor of two for 10, but another order can reverse its sign. r²SCAN has no unique form for spins that can tilt. On 60 random magnets with small cells, in the DFT code but with smearing, older PAW data and coarser k-meshes, the spin–orbit part in its multicollinear form, which we trust less, differed from the projected form's by a median of 21%, and had the other sign for 6."}, "notes": ["The anisotropy is for 0 K, and includes the dipolar energy. We haven't tested the orbital moments against measurements.", "The remaining notes are on the crystal's structure and ground state.", "r²SCAN can give a metal moments that are too large, or that the real one lacks, and can choose the wrong order."], "values": {"anisotropy_constant_MJ_per_m3": -0.18, "anisotropy_energy_meV_per_magnetic_atom": -0.045, "easy_plane_at_right_angles_to": "c", "direction_is_clear_of_the_k_point_error": true, "orbital_moments_μB": {"spins along c": {"Co": 0.047}, "spins along a": {"Co": 0.055}}}, "structure": {"cell": {"a": 6.263, "c": 3.618}, "sites": [["Ti", "3f", 0.4211, 0, 0], ["Co", "3g", 0.7522, 0, 0.5], ["Ge", "1a", 0, 0, 0], ["Ge", "2d", "1/3", "2/3", 0.5]], "relaxed_in": "r²SCAN", "starting_structure": "a calculated one from the Materials Project"}, "ground_state": {"method": "r²SCAN", "program": "dft", "energy_above_hull_meV_per_atom": 0, "magnetic_order": "antiferromagnetic"}, "notes_on_the_results": {"notes": ["In the calculated order, spins are parallel out to 2.69 Å, and opposed in all of the Co–Co pairs at 3.62 Å and in none at 4.16 Å. The real crystal's pattern can be another.", "Spin–orbit coupling is added to the collinear state by second variation. In r²SCAN the spin moments within atomic spheres are Co ±1.18 μB.", "The spins lie in the plane at right angles to c. Along c they cost 0.045 meV per magnetic atom more, so K = −0.177 MJ/m³, to within about 0.023 from the k-points and how they are summed.", "In meV per magnetic atom, the energy along a less that along c is made of −0.044 from spin–orbit coupling in second variation with smearing, +0.012 from removing the smearing and −0.013 from the dipolar fields between the atoms (without a sample's shape). Half the change in each element's spin–orbit energy is Ti −0.002, Co −0.023, Ge −0.018. That splits what two elements cause together equally between them, and would add up to the first part if second order were exact.", "Orbital moments are means over a site's atoms, projected on orthogonalised (Löwdin) atomic orbitals, in second variation, and positive where parallel to the atom's spin.", "The dipolar part is summed over the spin density of the run without spin–orbit coupling. It leaves out each atom's field on itself, taking an atom to be all the points that lie nearest to it. With touching spheres as the atoms, it would be −0.0134 meV per magnetic atom, in place of −0.0130.", "In its projected form, r²SCAN sees the spin density only along the direction that is being tested, so a tilt of the spins away from that direction has no exchange field. Symmetry lets the spins cant when they lie along some of these directions. The projected form leaves out the energy of that canting, which can exceed the whole anisotropy, and reverse its sign.", "The finest k-mesh has 1,440 points. The directions' energies are summed on it by tetrahedra, which have no smearing but converge more slowly with the k-mesh. The density, the spin and orbital moments and the elements' shares have a Gaussian smearing of 0.1 eV. The PAW data and the cutoff, of 561 eV, are the defaults of the DFT code."]}, "run_times": {"this_property": ["r²SCAN single point (18 atoms, 180 k-points, spin-polarised): 62 s on 4 vCPUs (Intel Xeon).", "NumPy and SciPy, dipolar sum over the spin density: 16 s on 4 vCPUs (Intel Xeon).", "r²SCAN single point with force-theorem magnetic anisotropy, continued from the converged state (18 atoms, 180 k-points, 1,440-point k-mesh for the non-self-consistent bands, spin-polarised): 9.7 min on 4 vCPUs (Intel Xeon).", "Together these used 44 vCPU-minutes."]}}